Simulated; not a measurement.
{"material": "amorphous B₆₁Al₃₉ oxide", "family": "silicate glasses and oxynitrides", "design": {"base": "B", "second": "Al", "second_percent": 39, "third": null, "third_percent": 0, "fourth": null, "fourth_percent": 0, "nitrogen": 0}, "nominal_atomic_percent": {"Al": 15.6, "B": 24.4, "O": 60.0}, "method": "One cell of this glass, which learned potentials quenched from the melt and DFT then relaxed. One cell's values scatter about the glass's. Springs kept the hot anions from pairing. So fast a quench leaves more disorder than a real glass has, and the composition may really crystallise or unmix. VASP then calculated the cells in r²SCAN+rVV10 at one k-point, without spin. A cell counts as relaxed if no force is over 0.15 eV/Å. A learned potential proposes how the ions follow a strain or a field, and directions in which it slides are pinned. That can leave one cell's modulus a fifth too high. The moduli are Voigt's averages, an upper bound. Neighbours are counted within 1.32 times the cation's usual distance to its three nearest anions, and their means are over the cations. The mean bond length averages each kind of bond's median. The formation energy is from the elements' crystals and molecules, whose runs had their own cutoff and k-meshes, with no correction. The electrons' responses are plain r²SCAN's. The spectrum is of independent electrons on a finer mesh, with the empty bands raised by HSE06's shift. Tauc's line is fitted where α is 30,000 to 200,000 per cm, and no gap is given where it ends well below the cells' lowest transitions. The index is at 633 nm, from ε∞ in a finite field, with that spectrum's dispersion.", "check_against_measurements": {"summary": "Against measurements on dense films and bulk glasses of oxides and oxynitrides, this method's mean error, and its root-mean-square error in a change, were: density 1% low and 5% (45 cases); Young's modulus 18% low and 21% (29 cases); index 1% high and 3% (34 cases); dielectric constant κ 3% low and 37% (76 cases); Tauc gap 13% low and 23% (31 cases, and 1 with no value). Over amorphous materials of all sorts, they were 1% high and 2% for 50 bond lengths, and 1% high and 13% for 53 coordination numbers. No formation energy or thermal conductivity was compared.", "properties": {"density": {"bar": "met", "least_change_taken_as_resolved": "12%"}, "Young's modulus": {"bar": "missed, with an error in a change of 21% (23% among films), against a bar of 11% and 64% for predicting no change", "least_change_taken_as_resolved": "26%"}, "refractive index": {"bar": "missed, with an error in a change of 4.1% among films, against a bar of 3.5% and 19% for predicting no change", "least_change_taken_as_resolved": "7%"}, "dielectric constant κ": {"bar": "missed, with an error in a change of 37% (45% among films), against a bar of 15% and 90% for predicting no change", "least_change_taken_as_resolved": "57%"}, "Tauc gap": {"bar": "missed, with an error in a change of 23%, against a bar of 9% and 39% for predicting no change", "least_change_taken_as_resolved": "26%"}, "mean bond length": {"bar": "missed, with an error in a change of 2.7% among films, against a bar of 2% and 22% for predicting no change", "least_change_taken_as_resolved": "4%"}, "mean coordination number": {"bar": "missed, with an error in a change of 13% (15% among films), against a bar of 10% and 69% for predicting no change", "least_change_taken_as_resolved": "17%"}}}, "atoms_in_the_cell": {"Al": 16, "B": 24, "O": 60}, "density_g_per_cm3": 2.374, "youngs_modulus_gpa": 67.163, "mean_coordination": 3.625, "mean_bond_length_angstrom": 1.586, "formation_energy_ev_per_atom": -2.764, "static_dielectric_constant": 5.194, "refractive_index": 1.555, "tauc_gap_ev": 6.881, "bulk_modulus_gpa": 46.718, "shear_modulus_gpa": 26.643, "electronic_dielectric_constant": 2.389, "hse06_gap_between_levels_at_gamma_ev": 5.883, "failures": [], "structure_from_the_learned_potential": {"cubic_cell_side_angstrom": 10.492, "positions_angstrom": {"Al": [[10.242, 7.194, 2.046], [4.076, 7.792, 7.016], [0.345, 10.26, 2.06], [7.697, 2.978, 6.362], [3.734, 4.783, 8.165], [9.584, 7.255, 4.879], [6.6, 8.793, 5.421], [2.768, 2.148, 6.448], [9.967, 9.214, 9.934], [2.678, 8.662, 2.003], [3.973, 8.326, 9.756], [8.695, 1.49, 0.804], [10.071, 4.114, 1.874], [9.408, 0.859, 7.913], [4.773, 7.651, 3.662], [9.18, 0.855, 4.72]], "B": [[9.306, 3.804, 4.18], [7.257, 0.248, 6.465], [8.231, 7.045, 6.969], [3.498, 5.337, 5.539], [7.783, 7.892, 0.468], [1.919, 6.758, 4.106], [7.518, 7.772, 2.853], [7.412, 3.285, 2.566], [4.291, 0.998, 4.466], [0.981, 5.228, 9.07], [1.302, 2.879, 4.044], [5.047, 10.358, 2.516], [4.93, 0.493, 0.006], [5.628, 5.085, 2.348], [1.562, 7.655, 9.049], [5.635, 4.584, 10.347], [6.591, 7.762, 8.77], [6.462, 2.243, 10.052], [9.221, 5.071, 6.369], [2.371, 10.037, 7.035], [10.164, 3.153, 9.684], [4.788, 3.348, 5.962], [0.134, 9.689, 6.109], [2.395, 0.987, 3.068]], "O": [[1.258, 9.248, 6.7], [0.727, 6.571, 9.044], [2.853, 7.55, 3.482], [8.809, 7.441, 3.205], [7.757, 2.048, 2.182], [3.563, 9.458, 6.923], [7.629, 0.068, 5.129], [6.602, 3.583, 10.32], [4.283, 10.008, 9.904], [1.561, 2.8, 5.335], [5.32, 0.609, 3.684], [6.209, 3.857, 2.734], [5.306, 6.052, 3.216], [10.135, 0.534, 6.244], [3.016, 0.504, 4.189], [2.179, 0.849, 7.349], [3.896, 3.307, 7.196], [7.575, 1.459, 10.0], [9.228, 9.781, 8.513], [6.98, 8.318, 9.945], [2.35, 5.801, 4.961], [9.361, 5.006, 4.996], [0.573, 6.881, 3.896], [6.126, 3.485, 6.121], [4.11, 4.246, 5.059], [10.087, 2.137, 8.834], [6.51, 9.757, 6.938], [2.128, 0.11, 2.045], [8.556, 4.136, 2.911], [5.267, 7.799, 8.457], [3.285, 7.751, 0.702], [3.857, 5.948, 6.757], [9.153, 7.934, 0.478], [5.008, 7.937, 5.432], [2.862, 7.573, 8.548], [5.223, 1.687, 9.874], [9.935, 8.928, 5.259], [10.399, 4.444, 9.426], [5.034, 4.991, 9.227], [7.853, 7.544, 5.767], [8.76, 2.659, 4.893], [7.797, 1.369, 7.139], [1.992, 2.291, 2.986], [7.099, 7.533, 1.583], [9.493, 6.405, 6.766], [0.156, 3.544, 3.54], [8.691, 4.159, 7.154], [10.119, 0.611, 3.339], [9.783, 0.076, 0.687], [7.55, 7.033, 8.101], [0.104, 5.639, 1.48], [1.124, 8.811, 9.59], [5.344, 0.458, 1.356], [6.636, 8.379, 3.668], [5.38, 5.262, 1.014], [2.146, 4.647, 8.777], [0.815, 8.579, 1.936], [4.341, 1.859, 5.511], [9.875, 2.889, 0.599], [4.397, 9.157, 2.651]]}}, "structure_relaxed_by_dft": {"cubic_cell_side_angstrom": 10.492, "positions_angstrom": {"Al": [[10.249, 7.186, 2.052], [4.084, 7.805, 7.009], [0.352, 10.253, 2.048], [7.699, 2.972, 6.37], [3.751, 4.797, 8.187], [9.583, 7.24, 4.866], [6.6, 8.808, 5.398], [2.733, 2.164, 6.485], [9.956, 9.221, 9.925], [2.683, 8.651, 1.994], [3.973, 8.354, 9.741], [8.708, 1.482, 0.817], [10.081, 4.11, 1.869], [9.435, 0.855, 7.893], [4.774, 7.647, 3.652], [9.171, 0.854, 4.699]], "B": [[9.298, 3.807, 4.175], [7.258, 0.245, 6.473], [8.239, 7.078, 6.967], [3.511, 5.335, 5.55], [7.778, 7.88, 0.469], [1.924, 6.747, 4.097], [7.515, 7.736, 2.844], [7.402, 3.256, 2.572], [4.261, 0.976, 4.499], [0.992, 5.241, 9.083], [1.299, 2.886, 4.059], [5.033, 10.365, 2.527], [4.923, 0.522, 0.009], [5.618, 5.067, 2.371], [1.557, 7.675, 9.034], [5.653, 4.591, 10.359], [6.588, 7.778, 8.769], [6.488, 2.259, 10.057], [9.21, 5.082, 6.362], [2.368, 10.039, 7.034], [10.171, 3.148, 9.672], [4.775, 3.325, 5.971], [0.14, 9.673, 6.079], [2.38, 0.976, 3.084]], "O": [[1.259, 9.234, 6.687], [0.721, 6.585, 9.021], [2.858, 7.539, 3.466], [8.811, 7.416, 3.199], [7.753, 2.015, 2.192], [3.567, 9.472, 6.901], [7.626, 0.059, 5.126], [6.636, 3.601, 10.336], [4.279, 10.034, 9.898], [1.543, 2.811, 5.356], [5.298, 0.596, 3.717], [6.201, 3.834, 2.748], [5.313, 6.04, 3.242], [10.131, 0.522, 6.218], [2.987, 0.484, 4.208], [2.15, 0.847, 7.367], [3.874, 3.321, 7.213], [7.594, 1.465, 10.007], [9.228, 9.775, 8.493], [6.969, 8.323, 9.954], [2.366, 5.812, 4.97], [9.334, 5.017, 4.982], [0.575, 6.856, 3.884], [6.119, 3.429, 6.129], [4.12, 4.245, 5.066], [10.104, 2.136, 8.813], [6.505, 9.754, 6.939], [2.13, 0.097, 2.053], [8.556, 4.114, 2.894], [5.263, 7.815, 8.456], [3.296, 7.754, 0.682], [3.871, 5.953, 6.768], [9.15, 7.95, 0.483], [5.008, 7.947, 5.42], [2.858, 7.609, 8.529], [5.24, 1.716, 9.88], [9.95, 8.916, 5.217], [10.408, 4.442, 9.408], [5.07, 5.0, 9.226], [7.857, 7.572, 5.763], [8.759, 2.654, 4.891], [7.822, 1.362, 7.138], [1.989, 2.285, 3.005], [7.101, 7.47, 1.575], [9.498, 6.422, 6.741], [0.161, 3.563, 3.542], [8.68, 4.172, 7.148], [10.122, 0.616, 3.32], [9.788, 0.069, 0.679], [7.557, 7.056, 8.098], [0.097, 5.639, 1.462], [1.113, 8.825, 9.591], [5.311, 0.493, 1.373], [6.638, 8.37, 3.649], [5.356, 5.242, 1.035], [2.179, 4.675, 8.839], [0.817, 8.572, 1.939], [4.295, 1.856, 5.532], [9.885, 2.878, 0.596], [4.401, 9.151, 2.647]]}}, "run_times": ["melt and quench on the learned potential PET-MAD-S 1.6 (with VASP's single points, to correct its pressure), 6 runs (100 atoms): 3,479 to 6,987 s each on 4 vCPUs (AMD EPYC, Intel Xeon).", "r²SCAN+rVV10 relaxation in VASP, 6 runs (100 atoms): 214 to 363 s each on 16 vCPUs (AMD EPYC).", "r²SCAN response to a field in VASP, 4 runs (100 atoms): 821 to 1,258 s each on 16 vCPUs (AMD EPYC, Intel Xeon).", "r²SCAN+rVV10 force constants in VASP, 4 runs (100 atoms): 453 to 634 s each on 16 vCPUs (AMD EPYC, Intel Xeon).", "r²SCAN+rVV10 elastic constants in VASP, 6 runs (100 atoms): 553 to 1,588 s each on 16 vCPUs (AMD EPYC, Intel Xeon).", "HSE06 levels in VASP, 4 runs (100 atoms): 97 to 132 s each on 16 vCPUs (AMD EPYC, Intel Xeon).", "r²SCAN optical spectrum in VASP, 4 runs (100 atoms): 289 to 516 s each on 16 vCPUs (AMD EPYC, Intel Xeon)."]}